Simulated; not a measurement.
{"formula": "C13H16N2O9", "space_group": "P2_1", "property": "spin–orbit splittings at the band edges", "method": {"name": "r²SCAN with spin–orbit coupling", "program": "dft", "known_error": "In our tests on 11 semiconductors with no atom heavier than tellurium, r²SCAN's split-off energies were typically 5% under the measured ones (in Carrier and Wei, arXiv:cond-mat/0403409), while its gaps are usually too narrow, and its spin splittings have had only one test against measurement (Sakano et al., arXiv:1205.3005)."}, "notes": ["The bands, and so the gap, were made self-consistent with spin–orbit coupling, with no atom moved.", "Coordinates of k are in the reciprocal axes of the conventional cell.", "The remaining notes are on the crystal's structure and ground state.", "In a crystal of molecules, the gap in r²SCAN+rVV10 was typically 35 to 45% narrower than by G₀W₀ in our tests."], "values": {"r²SCAN_gap_without_the_coupling_eV": 3.88, "r²SCAN_gap_with_the_coupling_eV": 3.88, "valence_top_at": "near k = (0.42, 0, −0.17)", "conduction_bottom_at": "near k = (0.42, 0, −0.17)", "valence_spin_splitting_meV": 0, "valence_spin_splitting_coefficient_α_eV_Å": "under 0.05", "conduction_spin_splitting_meV": 0, "conduction_spin_splitting_coefficient_α_eV_Å": "under 0.05"}, "structure": {"cell": {"a": 9.38, "b": 7.801, "c": 9.771, "beta": 107.28}, "sites": [["C", "2a", 0.0287, 0, 0.1885], ["C", "2a", 0.0618, 0.0292, 0.7998], ["C", "2a", 0.0845, 0.2192, 0.8353], ["C", "2a", 0.1007, 0.4881, 0.2794], ["C", "2a", 0.1503, 0.5398, 0.4379], ["C", "2a", 0.1877, 0.752, 0.2745], ["C", "2a", 0.2042, 0.727, 0.4341], ["C", "2a", 0.2216, 0.286, 0.9016], ["C", "2a", 0.2399, 0.4663, 0.9253], ["C", "2a", 0.2436, 0.2839, 0.5597], ["C", "2a", 0.381, 0.1869, 0.6368], ["C", "2a", 0.3828, 0.7582, 0.6571], ["C", "2a", 0.455, 0.2672, 0.2659], ["H", "2a", 0.0629, 0.5291, 0.4893], ["H", "2a", 0.117, 0.6929, 0.8915], ["H", "2a", 0.131, 0.9959, 0.731], ["H", "2a", 0.1209, 0.353, 0.2638], ["H", "2a", 0.1352, 0.8152, 0.4731], ["H", "2a", 0.2132, 0.9362, 0.9719], ["H", "2a", 0.2693, 0.8375, 0.2519], ["H", "2a", 0.3188, 0.204, 0.9339], ["H", "2a", 0.3522, 0.0869, 0.7014], ["H", "2a", 0.3858, 0.7617, 0.023], ["H", "2a", 0.4276, 0.1279, 0.558], ["H", "2a", 0.3912, 0.3099, 0.3358], ["H", "2a", 0.4161, 0.1393, 0.226], ["H", "2a", 0.4366, 0.3535, 0.1747], ["H", "2a", 0.4659, 0.2713, 0.7039], ["H", "2a", 0.4766, 0.9336, 0.0358], ["O", "2a", 0.1035, 0.929, 0.9265], ["O", "2a", 0.1165, 0.234, 0.5374], ["O", "2a", 0.1387, 0.0907, 0.2334], ["O", "2a", 0.1959, 0.5891, 0.2188], ["O", "2a", 0.2768, 0.4379, 0.5143], ["O", "2a", 0.2823, 0.7579, 0.7114], ["O", "2a", 0.3568, 0.7498, 0.5132], ["O", "2a", 0.3619, 0.5386, 0.9815], ["O", "2a", 0.3902, 0.881, 0.0561], ["N", "2a", 0.0375, 0.8232, 0.2048], ["N", "2a", 0.1111, 0.5619, 0.8787]], "relaxed_in": "r²SCAN+rVV10", "starting_structure": "a measured one from the Crystallography Open Database"}, "ground_state": {"method": "r²SCAN+rVV10", "program": "dft", "energy_above_hull_meV_per_atom": 203, "magnetic_order": "none"}, "notes_on_the_results": {"notes": ["Without the coupling, neither edge is a threefold level that lies clear of the other bands, so no split-off energy is given.", "Spins at the valence edge: the band's two branches lie within 1 meV of each other. Near the zone-boundary point k = (0.5, 0, 0) they have no splitting that is linear in k, or one with a coefficient under 0.05 eV Å.", "Spins at the conduction edge: the band's two branches lie within 1 meV of each other. Near the zone-boundary point k = (0.5, 0, 0) they have no splitting that is linear in k, or one with a coefficient under 0.05 eV Å."]}, "run_times": {"this_property": ["r²SCAN single point, 2 runs (80 atoms): 24 s (18 k-points) and 44 s (60 k-points) on 16 vCPUs (Intel Xeon).", "r²SCAN single point with band energies, 2 runs (80 atoms, 18 k-points): 37 s (bands at 19 k-points) and 82 s (bands at 69 k-points) on 16 vCPUs (Intel Xeon).", "r²SCAN+SOC single point with band energies (80 atoms, 18 k-points, with a search for the band edges over many further k-points): 6.4 min on 16 vCPUs (Intel Xeon).", "Together these used 2.5 vCPU-hours."]}}